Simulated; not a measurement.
{"formula": "Fe3Al", "space_group": "Fm-3m", "property": "the elastic constants, and the bulk, shear and Young's moduli", "method": {"name": "small strains, starting from the crystal as relaxed in BLYP", "program": "our DFT code", "run_in": "BLYP", "as_run": ["The constants hold only for small strains, and can differ under ones of about 2%.", "Our DFT code strained the relaxed crystal, in BLYP."], "in_general": "The cell is strained slightly along each independent direction, its atoms are relaxed, and the elastic constants are read from the stresses, in the ground state's own method and magnetic order. The moduli are Hill's means for a dense polycrystal at 0 K. They say how a perfect crystal gives at first, and nothing of when it yields or breaks. Our DFT code, VASP or ABINIT gives the forces and stresses, and our own scripts fit the constants to them. Outside our DFT code they also relax the atoms, and they correct VASP's stress for its cutoff."}, "notes": ["Our DFT code strained the relaxed crystal, in BLYP."], "caution": "Some of these results are doubtful; see the notes after them.", "values": {"bulk_modulus_in_GPa": 158, "shear_modulus_in_GPa": 56, "Young's_modulus_in_GPa": 150}, "structure": {"cell": {"a": 5.807}, "sites": [["Fe", "4a", 0, 0, 0], ["Fe", "8c", 0.25, 0.25, 0.25], ["Al", "4b", 0.5, 0.5, 0.5]], "relaxed_in": "BLYP", "starting_structure": "a calculated one from the Materials Project"}, "notes_on_the_results": {"notes": ["Elastic constants in GPa (atoms relaxed under strains of about 1%): C₁₁ = 182, C₁₂ = 146, C₄₄ = 114.", "A polycrystal, by Hill's mean: bulk modulus 158 GPa, shear modulus 56.0 GPa, Young's modulus 150 GPa, Poisson's ratio 0.34. The crystal is so anisotropic that the mean is only a rough guide, since Reuss's and Voigt's bounds put the shear modulus between 36.4 and 75.6 GPa.", "The constants hold only for small strains, and can differ under ones of about 2%.", "A metal's strains are usually 2%, and under smaller ones its constants can depend more on the k-mesh.", "The run times, inputs and messages also cover cells under larger strains, which were set aside."]}, "run_times": {"this_calculation": ["Our DFT code, BLYP relaxation in a fixed cell for the elastic constants, 3 runs (4 atoms, 18×18×18 k-mesh, spin-polarised): from 3 s (1 step) to 72 s (3 steps) on 16 vCPUs, summing to 2.2 min.", "Our DFT code, BLYP relaxation in a fixed cell for the elastic constants, 2 runs (4 atoms, 18×18×18 k-mesh, spin-polarised, 3 steps): 2.5 to 2.8 min each on 4 vCPUs (Intel Xeon).", "Together these used 56 vCPU-minutes."]}}